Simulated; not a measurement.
{"formula": "La3P", "space_group": "Pnma", "property": "electric field gradients and quadrupole couplings", "method": {"name": "r²SCAN+rVV10", "program": "dft", "known_error": "In our tests on 74 crystals, 83 quadrupole couplings of various elements lay typically 10% from the measured ones, and within 25% four times in five, though small ones can be far off."}, "notes": ["The gradients are for atoms at rest. Vzz is the tensor's principal value of largest size. A coupling is the size of eQVzz/h, for the isotope's tabulated quadrupole moment Q (Stone, IAEA, INDC(NDS)-0833, 2021). A site's number counts its element's sites in the structure's order."], "caution": "Some of these results are doubtful; see the notes after them.", "structure": {"cell": {"a": 7.754, "b": 9.67, "c": 6.25}, "sites": [["La", "4c", 0.032, 0.25, 0.131], ["La", "8d", 0.1886, 0.0433, 0.6208], ["P", "4c", 0.3892, 0.25, 0.9044]], "relaxed_in": "r²SCAN+rVV10", "starting_structure": "a calculated one from the Alexandria database"}, "values": {"sites": {"La1": {"Vzz_1e21_V_per_m2": 16.6, "asymmetry": 0.94, "Vzz_axis": "along b", "isotope": "139La", "quadrupole_coupling_size_MHz": 82.7, "highest_NQR_line_MHz": 16.0}, "La2": {"Vzz_1e21_V_per_m2": 16.2, "asymmetry": 0.74, "Vzz_axis": "at 83° to its shortest bond (to P)", "isotope": "139La", "quadrupole_coupling_size_MHz": 80.8, "highest_NQR_line_MHz": 16.3}, "P": {"Vzz_1e21_V_per_m2": -1.12, "asymmetry": 0.35}}}, "ground_state": {"method": "r²SCAN+rVV10", "program": "dft", "energy_above_hull_meV_per_atom": 31, "magnetic_order": "none"}, "notes_on_the_results": {"notes": ["At P, a coarser mesh of k-points may change the gradient by up to a quarter, or by 0.04 × 10²¹ V/m² where it is small.", "Where the asymmetry is near 1, Vzz's sign and axis say little."]}, "run_times": {"this_property": ["r²SCAN+rVV10 single point with electric field gradients, 2 runs (16 atoms): 11 s (200 k-points) and 41 s (420 k-points) on 16 vCPUs (AMD EPYC)."]}}